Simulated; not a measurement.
{"formula": "LiIn2PaTe4", "space_group": "P2/m", "property": "electric field gradients and quadrupole couplings", "method": {"name": "r²SCAN+rVV10", "program": "dft", "known_error": "In our tests on 74 crystals, 83 quadrupole couplings of various elements lay typically 10% from the measured ones, and within 25% four times in five, though small ones can be far off."}, "notes": ["The gradients are for atoms at rest. Vzz is the tensor's principal value of largest size. A coupling is the size of eQVzz/h, for the isotope's tabulated quadrupole moment Q (Stone, IAEA, INDC(NDS)-0833, 2021). A site's number counts its element's sites in the structure's order.", "Spin–orbit coupling is left out, which can move the gradients at and beside In, Pa and Te. In our tests it moved some heavy elements' by next to nothing, and Bi's in Bi₂Se₃ by over half.", "The remaining notes are on the crystal's structure and ground state.", "Few compounds of Pa have been made, so a missing competing phase is likelier than usual.", "DFT can miss strong correlation in the 5f bands of protactinium, so the real states at the Fermi level may be quite different."], "caution": "Some of these results are doubtful; see the notes after them.", "structure": {"cell": {"a": 7.301, "b": 4.388, "c": 8.31, "beta": 107.1}, "sites": [["Li", "1a", 0, 0, 0], ["In", "1f", 0, 0.5, 0.5], ["In", "1g", 0.5, 0, 0.5], ["Pa", "1e", 0.5, 0.5, 0], ["Te", "2m", 0.2618, 0, 0.7792], ["Te", "2n", 0.2525, 0.5, 0.2211]], "relaxed_in": "r²SCAN+rVV10", "starting_structure": "a calculated one from the Alexandria database"}, "values": {"sites": {"Li": {"Vzz_1e21_V_per_m2": 0.01}, "In1": {"Vzz_1e21_V_per_m2": -2.96, "asymmetry": 0.06, "Vzz_axis": "at 70° to its shortest bond (to Te)", "isotope": "115In", "quadrupole_coupling_size_MHz": 55.3, "highest_NQR_line_MHz": 9.21}, "In2": {"Vzz_1e21_V_per_m2": -1.18, "asymmetry": 0.47, "Vzz_axis": "at 77° to its shortest bond (to Te)", "isotope": "115In", "quadrupole_coupling_size_MHz": 22.1, "highest_NQR_line_MHz": 3.61}, "Pa": {"Vzz_1e21_V_per_m2": null}, "Te1": {"Vzz_1e21_V_per_m2": 8.04, "asymmetry": 0.39}, "Te2": {"Vzz_1e21_V_per_m2": 9.22, "asymmetry": 0.83}}}, "ground_state": {"method": "r²SCAN+rVV10", "program": "dft", "energy_above_hull_meV_per_atom": 94, "magnetic_order": "none"}, "notes_on_the_results": {"notes": ["In 10²¹ V/m², Vzz comes out as −22.9 (asymmetry 0.43) at Pa. That isn't given as a value, since the f shell may be partly filled, and this calculation can't be relied on for which of its orbitals are filled.", "By Löwdin's projections, In1's p orbital along the axis of Vzz holds 0.42 electrons, and the two across it 0.36 each on average; In2's p orbital along the axis of Vzz holds 0.43 electrons, and the two across it 0.40 each on average. These counts move charge from anions to cations, so they compare only between sites with like neighbours, and to about 0.03 electron. In our tests an imbalance of under 0.2 electron followed the gradient poorly.", "At Li, Te1 and Te2, a coarser mesh of k-points may change the gradient by up to a quarter, or by 0.04 × 10²¹ V/m² where it is small.", "At Li the asymmetry comes out as 0.68, and 7Li's coupling and highest NQR line as 0.011 and 0.006 MHz. Only Vzz is given as a value, and it shows only that the gradient is near zero, since in a metal so small a one may be mostly the k-mesh's noise.", "Where the asymmetry is near 1, Vzz's sign and axis say little.", "The remaining notes are on the crystal's structure and ground state.", "The ground state's bands, in r²SCAN+rVV10, touch or overlap only slightly, and that functional can close a real gap.", "Spin–orbit coupling takes the ground state's density of states at the Fermi level from 0.15 to 0.56 per eV per atom. So large a change may come from a sharp peak, and is then unreliable."]}, "run_times": {"this_property": ["r²SCAN+rVV10 single point with electric field gradients, 2 runs (8 atoms): 42 s (756 k-points) and 81 s (1,584 k-points) on 16 vCPUs (Intel Xeon).", "r²SCAN+rVV10 single point (8 atoms, 336 k-points): 25 s on 16 vCPUs (Intel Xeon).", "Together these used 39 vCPU-minutes."]}}